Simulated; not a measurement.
{"formula": "SrHfZn4", "space_group": "P6/mmm", "property": "optical response and colour of a metal", "method": {"name": "r²SCAN", "program": "dft", "known_error": "In our tests on 21 metals, its reflectance near 633 nm missed the measured one by 4 percentage points in the median, but by 19 to 28 in copper, TiN and AuAl₂, and in an earlier test by 38 in VN."}, "notes": ["The spectrum is that of independent particles, without local fields or spin–orbit coupling. The free electrons' damping isn't calculated, but taken as 0.1 eV. The transitions between bands are smeared by 0.1 eV, and their lifetimes, which would smooth peaks and dips, are left out.", "A reflectance is a flat surface's at normal incidence, and the colour is that of its mirror reflection in daylight. They and ε are means over polarisations. The film is free-standing and has that mean ε, and the sunlight is AM1.5G. The sphere is far smaller than the wavelength, and a value for a range is a mean over photon energy. The dip is the lowest clear local minimum from 390 to 750 nm, and its place is only rough.", "The lowest plasmon is taken as the first energy at which ε₁ rises through zero with an ε₂ under 2, or under 5 if that zero is sharp. The strongest peak of energy loss can lie far higher. Over 8 eV ε₁ often grazes zero, so the plasmon can be many eV wide, and another zero could have counted. Its energy hasn't been tested against measurement."], "structure": {"cell": {"a": 4.357, "c": 7.459}, "sites": [["Sr", "1a", 0, 0, 0], ["Hf", "1b", 0, 0, 0.5], ["Zn", "4h", "1/3", "2/3", 0.3146]], "relaxed_in": "r²SCAN", "starting_structure": "a guess, made by putting other elements into another crystal's structure, and relaxing or resizing it with learned potentials"}, "values": {"unscreened_plasma_energy_of_free_electrons_eV": 3.89, "least_unscreened_plasma_energy_over_polarisations_eV": 2.1, "polarisation_of_plasmon_and_onset": "across c", "lowest_plasmon_eV": 12.13, "interband_onset_eV": null, "reflectance_percent": {"450 nm": 54, "550 nm": 51, "633 nm": 51, "650 nm": 51}, "permittivity_at_633_nm": {"ε1": 3.0, "ε2": 18}, "dip_in_reflectance": {"wavelength_nm": 600, "reflectance_percent": 50}, "interband_ε2": {"0.5 eV": 19, "0.75 eV": 27, "1 eV": 18, "1.25 eV": 15, "1.5 eV": 18, "2 eV": 18, "3 eV": 11, "5 eV": 5.7}, "colour_CIELAB": {"L*": 77, "a*": 0, "b*": -2, "C*": 2}, "sunlight_absorbed_by_an_opaque_piece_percent": 45, "daylight_through_a_10_nm_film_percent": 24, "width_of_hyperbolic_range_eV": 0.05, "absorption_of_a_small_sphere_in_water_um2_per_um3": {"400 to 700 nm": 18, "700 to 1350 nm": 5.8}, "mean_interband_ε2_from_800_to_2500_nm": 19}, "ground_state": {"method": "r²SCAN", "program": "dft", "energy_above_hull_meV_per_atom": 0, "magnetic_order": "none"}, "notes_on_the_results": {"notes": ["The free electrons' plasma energy is 3.89 eV (4.5 across c and 2.1 along c). The plasmon is given for light polarised across c, where the crystal conducts best. That polarisation's ε₁ first rises through zero at 2.08 eV, but with an ε₂ of 14 that is too damped to count as a plasmon. The lowest zero that is sharp, or has little loss, is the plasmon at 12.13 eV.", "Up to 8 eV, the mean ε₂ of the transitions between bands has local peaks of 21 at 1.7 eV and 6.9 at 5.9 eV. For light polarised across c, the ε₂ of the transitions between bands is already over 1 at 0.3 eV, the lowest energy that is looked at, so no onset is given. A clear window, in which it stays under 1 just above the plasmon, is looked for only where the plasmon lies under 5 eV.", "At 633 nm, by axis, ε is −1.1 + 14i across c and 11 + 25i along c. Depending on the polarisation, it reflects 50% across c and 53% along c, a contrast of 3 points.", "Between 0.5 and 5 eV, a small sphere of it in water absorbs with its most prominent peak at 4.00 eV, where its cross-section for each volume is 60 μm² per μm³ and ε is −1.7 + 4.0i for the polarisation that absorbs most. By 5 eV that cross-section has risen further, to 78. The sphere's plasmon needs ε₁ near −3.5 and a small ε₂.", "From 0.51 eV to 0.56 eV the crystal is hyperbolic: ε₁ is negative for one polarisation and positive for another, and in both larger in size than ε₂. The loss matters least at 0.52 eV, where ε is −53 + 40i across c and 6.1 + 4.7i along c. Its lower end is set by the positive ε₁, and just beyond it ε is 4.8 + 5.1i along c. Its upper end is set by the negative ε₁, and just beyond it ε is −36 + 37i across c."]}, "run_times": {"this_property": ["r²SCAN single point with independent-particle optics (6 atoms, 600 k-points, 89 bands, k·p interpolation between the k-points): 55 s on 4 vCPUs (AMD EPYC)."]}}